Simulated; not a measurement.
{"material": "amorphous Y₀.₆Al₀.₄O₁.₅ on InGaAs₂", "family": "amorphous insulators on silicon, germanium and other cubic channels", "design": {"channel": "InGaAs2", "host": "Y", "guest": "Al", "share": 0.4, "nitrogen": 0}, "what": "one periodic stack of amorphous Y₀.₆Al₀.₄O₁.₅ and InGaAs₂(001), with two interfaces", "formula": "Al24Ga24In24Y36As40O102", "method": "A stack is periodic, with two abrupt interfaces on InGaAs₂(001), and has no native oxide, interlayer, hydrogen or fixed charge. Both of the channel's faces end in Ga and In. The insulator has just enough extra anions to take the electrons of the faces' cut bonds. The channel is an unstrained, ordered cell of eight atoms, and not a random alloy. The insulator was melted and quenched between the faces by the learned potential PET-MAD, with every mass set to 25 u, under restraints that keep the channel whole, its back bonds free of anions, the anions apart and the film unpolarised. Then r²SCAN relaxed it for up to about eight steps at one k-point, with the channel's inner planes held, and lined up the two sides by the potentials at their atoms. The insulator's edges are medians over 6 cells of the glass alone, which PET-MAD quenched and r²SCAN relaxed. They are from PBE0 with 1/ε∞ of exact exchange, in one snapshot of PET-MAD's zero-point and 300 K vibrations. The channel's edges are HSE06's at r²SCAN's lattice, with the valence edge raised as spin–orbit coupling raises r²SCAN's. The code is our DFT code, but for the channel's lattice and spin–orbit shift and the glass's ε∞, which are VASP's.", "check_against_measurements": {"summary": "This method failed its check, against internal photoemission from one group on 12 channels and photoemission from seven groups on silicon. Between channels, a change in the insulator's conduction edge over the channel's valence edge was 0.68 eV off (root mean square), where 0.5 was allowed and predicting no change gives 0.70. A change of insulator was 0.69 eV off for electrons, against 0.64, and 0.87 for holes, against 0.92. Without silica, both were about twice as far off as predicting no change. Against internal photoemission, the conduction edges of insulators other than silica lay 0.5 eV too low on silicon, on average, and 0.5 eV too high on germanium. Barriers for holes were 0.7 eV too high on average, and Al₂O₃'s and HfO₂'s on silicon 0.9 to 2.3 eV too high. Nine of the alloy channels weren't compared, SiGe among them. The channel's gap, which the barrier for electrons subtracts, is unchecked, as are the density, the permittivity and the bonds.", "properties": {}}, "caveats": ["The potential feels no long-range field, and it sets where the ions near the interface end up, and so the interface's dipole. Melting eight pairs again in r²SCAN moved their mean barriers by up to 0.7 eV, and the standard errors leave that out.", "A stack has a gap if r²SCAN gives it over 0.3 eV at its one k-point. The others are averaged in, and the mean is unsound if they are the majority.", "By our own rule, a cell is partly crystallised if its cations' strongest Bragg peak is over half a perfect crystal's. Glassy ones have 0.15 to 0.4 of it, and some lie between.", "The hybrid's gaps of these glasses can miss those of real films by about 2 eV either way. Silica's is 9.9 eV against a measured 8.9 (Afanas'ev and Stesmans, 2000)."], "this_stack": {"electron_barrier_ev": 2.823, "hole_barrier_ev": 2.863, "r2scan_gap_at_one_k_point_ev": 1.551}, "mean_of_all_stacks": {"electron_barrier_ev": 2.941, "hole_barrier_ev": 2.744, "percent_with_a_gap": 100.0}, "partly_crystallised": false, "strongest_bragg_peak_of_the_cations": 0.165, "mean_atom_of_the_channel_faces": {"bonds_to_insulator_anions": 2.25, "bonds_to_insulator_cations": 0.375, "bonds_along_the_face": 0.0, "share_with_under_four_bonds": 0.0}, "largest_force_left_ev_angstrom": 0.073, "quench_ps": 13.8, "structure_from_learned_potential": {"lattice_angstrom": [[11.782, 0.0, 0.0], [0.0, 11.782, 0.0], [0.0, 0.0, 33.447]], "sites_fractional": [["Ga", 0.9937, 0.0345, 0.437], ["In", 0.2748, 0.2646, 0.45], ["Ga", 0.0224, 0.5313, 0.4288], ["In", 0.24, 0.755, 0.4499], ["Ga", 0.4973, 0.01, 0.4406], ["In", 0.7194, 0.231, 0.4366], ["Ga", 0.4656, 0.4971, 0.4431], ["In", 0.7414, 0.7471, 0.4504], ["As", 0.1197, 0.366, 0.3995], ["As", 0.3828, 0.1335, 0.3969], ["As", 0.1114, 0.8824, 0.4018], ["As", 0.3743, 0.6368, 0.3986], ["As", 0.6068, 0.3856, 0.3986], ["As", 0.8729, 0.1342, 0.3907], ["As", 0.6157, 0.8714, 0.3992], ["As", 0.8778, 0.6395, 0.395], ["Ga", 0.0014, 0.2527, 0.3512], ["In", 0.2499, 0.0, 0.3544], ["Ga", 0.0034, 0.7566, 0.3529], ["In", 0.2496, 0.5005, 0.3537], ["Ga", 0.5007, 0.2532, 0.3528], ["In", 0.7449, 0.9922, 0.3516], ["Ga", 0.5005, 0.7489, 0.3535], ["In", 0.7507, 0.4996, 0.353], ["As", 0.1151, 0.125, 0.3082], ["As", 0.385, 0.375, 0.3082], ["As", 0.1151, 0.625, 0.3082], ["As", 0.385, 0.875, 0.3082], ["As", 0.6151, 0.125, 0.3082], ["As", 0.885, 0.375, 0.3082], ["As", 0.6151, 0.625, 0.3082], ["As", 0.885, 0.875, 0.3082], ["Ga", 0.0, 0.0, 0.2642], ["In", 0.25, 0.25, 0.2642], ["Ga", 0.0, 0.5, 0.2642], ["In", 0.25, 0.75, 0.2642], ["Ga", 0.5, 0.0, 0.2642], ["In", 0.75, 0.25, 0.2642], ["Ga", 0.5, 0.5, 0.2642], ["In", 0.75, 0.75, 0.2642], ["As", 0.1151, 0.375, 0.2202], ["As", 0.385, 0.125, 0.2202], ["As", 0.1151, 0.875, 0.2202], ["As", 0.385, 0.625, 0.2202], ["As", 0.6151, 0.375, 0.2202], ["As", 0.885, 0.125, 0.2202], ["As", 0.6151, 0.875, 0.2202], ["As", 0.885, 0.625, 0.2202], ["Ga", 0.0, 0.25, 0.1761], ["In", 0.25, 0.0, 0.1761], ["Ga", 0.0, 0.75, 0.1761], ["In", 0.25, 0.5, 0.1761], ["Ga", 0.5, 0.25, 0.1761], ["In", 0.75, 0.0, 0.1761], ["Ga", 0.5, 0.75, 0.1761], ["In", 0.75, 0.5, 0.1761], ["As", 0.1151, 0.125, 0.1321], ["As", 0.385, 0.375, 0.1321], ["As", 0.1151, 0.625, 0.1321], ["As", 0.385, 0.875, 0.1321], ["As", 0.6151, 0.125, 0.1321], ["As", 0.885, 0.375, 0.1321], ["As", 0.6151, 0.625, 0.1321], ["As", 0.885, 0.875, 0.1321], ["Ga", 0.0047, 0.9987, 0.0883], ["In", 0.2513, 0.2494, 0.0889], ["Ga", 0.9911, 0.5071, 0.0917], ["In", 0.2425, 0.7587, 0.0864], ["Ga", 0.4982, 0.0036, 0.0874], ["In", 0.7492, 0.2542, 0.0849], ["Ga", 0.503, 0.5018, 0.0873], ["In", 0.7503, 0.7513, 0.0878], ["As", 0.1086, 0.3834, 0.0497], ["As", 0.3815, 0.1307, 0.0422], ["As", 0.0982, 0.8719, 0.0413], ["As", 0.3853, 0.6304, 0.0428], ["As", 0.6217, 0.3952, 0.0404], ["As", 0.8999, 0.1285, 0.0443], ["As", 0.624, 0.8834, 0.0422], ["As", 0.8816, 0.6206, 0.0453], ["Ga", 0.9864, 0.288, 0.0027], ["In", 0.2432, 0.9923, 0.0022], ["Ga", 0.005, 0.6885, 0.9907], ["In", 0.2201, 0.5204, 0.0069], ["Ga", 0.5242, 0.2448, 0.005], ["In", 0.7533, 0.0226, 0.9995], ["Ga", 0.4764, 0.7839, 0.0041], ["In", 0.7825, 0.4931, 0.99], ["O", 0.3232, 0.5665, 0.7085], ["Y", 0.94, 0.0977, 0.6863], ["O", 0.9774, 0.506, 0.4863], ["O", 0.1338, 0.4306, 0.6197], ["Al", 0.8655, 0.2586, 0.7609], ["Al", 0.4671, 0.9164, 0.9379], ["O", 0.2533, 0.1847, 0.9122], ["O", 0.5564, 0.8548, 0.8657], ["Al", 0.2192, 0.9442, 0.8097], ["Y", 0.4396, 0.9699, 0.5946], ["O", 0.1671, 0.389, 0.5106], ["O", 0.9424, 0.9051, 0.875], ["O", 0.174, 0.9836, 0.9435], ["O", 0.65, 0.1613, 0.9854], ["Y", 0.018, 0.2694, 0.502], ["O", 0.6228, 0.3503, 0.7199], ["O", 0.7957, 0.0654, 0.8345], ["Y", 0.9444, 0.0695, 0.5872], ["O", 0.4363, 0.5363, 0.915], ["O", 0.602, 0.113, 0.4692], ["O", 0.9385, 0.5672, 0.9588], ["O", 0.4156, 0.92, 0.474], ["Y", 0.9867, 0.048, 0.8343], ["Al", 0.8408, 0.6744, 0.9267], ["Y", 0.0053, 0.8437, 0.7302], ["O", 0.8598, 0.5987, 0.7996], ["Y", 0.7338, 0.8933, 0.6641], ["O", 0.319, 0.1764, 0.5026], ["Y", 0.242, 0.3993, 0.8219], ["O", 0.8431, 0.9521, 0.7153], ["O", 0.2338, 0.472, 0.9473], ["Al", 0.1214, 0.1753, 0.7586], ["O", 0.4063, 0.7249, 0.7769], ["Y", 0.7993, 0.491, 0.8455], ["Y", 0.2259, 0.6683, 0.7529], ["O", 0.6327, 0.4043, 0.8462], ["Y", 0.5326, 0.4796, 0.6044], ["O", 0.1681, 0.7427, 0.6282], ["O", 0.7632, 0.7358, 0.6286], ["O", 0.5529, 0.2497, 0.7931], ["O", 0.6369, 0.7941, 0.7031], ["O", 0.8755, 0.6274, 0.5554], ["O", 0.1498, 0.3632, 0.8779], ["Y", 0.7086, 0.2314, 0.8314], ["O", 0.8935, 0.3825, 0.8872], ["Y", 0.2625, 0.4335, 0.5707], ["O", 0.5808, 0.9916, 0.6453], ["O", 0.0347, 0.9053, 0.5957], ["O", 0.1785, 0.0151, 0.8541], ["O", 0.8324, 0.0317, 0.9428], ["O", 0.5332, 0.1105, 0.5662], ["O", 0.047, 0.2865, 0.9513], ["O", 0.8461, 0.33, 0.9821], ["Y", 0.7674, 0.9666, 0.7759], ["O", 0.8927, 0.328, 0.7141], ["O", 0.0077, 0.1445, 0.892], ["Al", 0.5958, 0.1538, 0.9356], ["O", 0.0834, 0.8851, 0.513], ["O", 0.7335, 0.7715, 0.9099], ["Y", 0.861, 0.2373, 0.9239], ["Al", 0.9368, 0.8767, 0.5083], ["O", 0.0861, 0.5056, 0.7031], ["O", 0.3549, 0.5353, 0.6145], ["O", 0.5907, 0.8799, 0.7835], ["O", 0.5933, 0.5424, 0.67], ["O", 0.163, 0.8048, 0.8171], ["O", 0.5184, 0.5826, 0.4858], ["Y", 0.2153, 0.5807, 0.6557], ["Al", 0.4834, 0.0185, 0.6858], ["O", 0.6625, 0.8311, 0.4997], ["O", 0.1761, 0.0361, 0.7704], ["Al", 0.2205, 0.6916, 0.8452], ["O", 0.159, 0.6734, 0.9812], ["O", 0.9, 0.7474, 0.4853], ["O", 0.3717, 0.9578, 0.8992], ["O", 0.3606, 0.0258, 0.6548], ["Al", 0.7779, 0.2911, 0.5319], ["Al", 0.2444, 0.0401, 0.9009], ["O", 0.6193, 0.5853, 0.5605], ["O", 0.6888, 0.194, 0.8976], ["O", 0.5396, 0.83, 0.5689], ["Y", 0.2355, 0.9948, 0.7023], ["O", 0.8399, 0.9131, 0.5485], ["Y", 0.9369, 0.5383, 0.7453], ["Al", 0.6321, 0.5207, 0.513], ["Y", 0.7242, 0.0167, 0.5102], ["Y", 0.4771, 0.4704, 0.7192], ["O", 0.7683, 0.8307, 0.8272], ["O", 0.3463, 0.7392, 0.8694], ["O", 0.5839, 0.5957, 0.7473], ["O", 0.0661, 0.1448, 0.5454], ["O", 0.9261, 0.7821, 0.9557], ["O", 0.5461, 0.1304, 0.7103], ["O", 0.4306, 0.3633, 0.5663], ["Al", 0.6287, 0.7935, 0.8243], ["O", 0.3697, 0.9268, 0.8111], ["O", 0.4102, 0.3705, 0.4683], ["O", 0.7436, 0.1657, 0.7598], ["Y", 0.5808, 0.6511, 0.9036], ["Al", 0.8587, 0.651, 0.6559], ["Y", 0.4822, 0.2469, 0.5203], ["O", 0.1311, 0.5822, 0.5505], ["O", 0.2867, 0.9333, 0.561], ["Y", 0.9934, 0.9419, 0.9335], ["Y", 0.1978, 0.0411, 0.5164], ["O", 0.7966, 0.6008, 0.703], ["O", 0.9021, 0.3552, 0.5495], ["O", 0.2214, 0.5787, 0.8113], ["Al", 0.1159, 0.2413, 0.9068], ["O", 0.1529, 0.6381, 0.8878], ["O", 0.1496, 0.5972, 0.4551], ["Y", 0.7418, 0.4111, 0.6744], ["O", 0.7442, 0.5829, 0.4855], ["Al", 0.1248, 0.5303, 0.5012], ["O", 0.6519, 0.334, 0.6255], ["Al", 0.4103, 0.8696, 0.858], ["Y", 0.4723, 0.7771, 0.5104], ["Y", 0.0389, 0.4967, 0.9088], ["O", 0.4144, 0.9414, 0.725], ["O", 0.8355, 0.3478, 0.8007], ["O", 0.5887, 0.6509, 0.8314], ["O", 0.8284, 0.2377, 0.4856], ["O", 0.8118, 0.0532, 0.6376], ["Y", 0.9421, 0.7501, 0.8268], ["O", 0.4843, 0.2504, 0.9492], ["Y", 0.0604, 0.3387, 0.6731], ["Al", 0.5069, 0.3711, 0.8211], ["O", 0.7211, 0.5724, 0.9386], ["Al", 0.8801, 0.6094, 0.504], ["O", 0.9802, 0.2066, 0.6364], ["O", 0.1829, 0.2941, 0.7777], ["O", 0.0955, 0.1286, 0.4636], ["Al", 0.0583, 0.8388, 0.6408], ["O", 0.4852, 0.7639, 0.9459], ["O", 0.9748, 0.1602, 0.7713], ["O", 0.3941, 0.3401, 0.853], ["Al", 0.6497, 0.651, 0.7048], ["O", 0.7676, 0.1569, 0.558], ["O", 0.0627, 0.9564, 0.6758], ["O", 0.5821, 0.0053, 0.9307], ["O", 0.1918, 0.8276, 0.7243], ["O", 0.1201, 0.1754, 0.7056], ["Al", 0.449, 0.8684, 0.7679], ["O", 0.6519, 0.3699, 0.5214], ["O", 0.9055, 0.6258, 0.8807], ["O", 0.443, 0.4745, 0.7893], ["Al", 0.6073, 0.2195, 0.744], ["Y", 0.7203, 0.7497, 0.5652], ["O", 0.2897, 0.7292, 0.5086], ["O", 0.8851, 0.511, 0.639], ["Y", 0.2961, 0.65, 0.9298], ["Y", 0.1725, 0.7863, 0.5602], ["O", 0.3956, 0.9139, 0.9849], ["Y", 0.3613, 0.3603, 0.916], ["Y", 0.6603, 0.1506, 0.6134], ["O", 0.8847, 0.9819, 0.4743], ["O", 0.0312, 0.6854, 0.7604], ["Y", 0.9732, 0.4915, 0.5827], ["Al", 0.5014, 0.615, 0.7903], ["O", 0.9608, 0.753, 0.6692], ["Y", 0.7397, 0.9409, 0.8876], ["O", 0.9471, 0.9111, 0.7885]]}, "structure_after_r2scan": {"lattice_angstrom": [[11.782, 0.0, 0.0], [0.0, 11.782, 0.0], [0.0, 0.0, 33.447]], "sites_fractional": [["Ga", 0.9969, 0.0237, 0.4351], ["In", 0.2679, 0.2625, 0.453], ["Ga", 0.0209, 0.5237, 0.4274], ["In", 0.2397, 0.7447, 0.4499], ["Ga", 0.4951, 0.002, 0.4398], ["In", 0.7166, 0.2216, 0.4362], ["Ga", 0.4663, 0.4873, 0.4427], ["In", 0.7443, 0.7383, 0.4495], ["As", 0.1193, 0.361, 0.3985], ["As", 0.3799, 0.1326, 0.3983], ["As", 0.1139, 0.8743, 0.4009], ["As", 0.3767, 0.6314, 0.3986], ["As", 0.607, 0.3792, 0.3984], ["As", 0.8748, 0.1311, 0.3906], ["As", 0.616, 0.8661, 0.399], ["As", 0.8788, 0.6367, 0.3942], ["Ga", 0.0003, 0.2515, 0.3508], ["In", 0.2501, 0.9995, 0.3549], ["Ga", 0.0031, 0.7549, 0.3522], ["In", 0.2487, 0.4987, 0.3539], ["Ga", 0.4976, 0.2492, 0.353], ["In", 0.7437, 0.9907, 0.3518], ["Ga", 0.4992, 0.7476, 0.3533], ["In", 0.7489, 0.4973, 0.3531], ["As", 0.1151, 0.125, 0.3082], ["As", 0.385, 0.375, 0.3082], ["As", 0.1151, 0.625, 0.3082], ["As", 0.385, 0.875, 0.3082], ["As", 0.6151, 0.125, 0.3082], ["As", 0.885, 0.375, 0.3082], ["As", 0.6151, 0.625, 0.3082], ["As", 0.885, 0.875, 0.3082], ["Ga", 0.0, 0.0, 0.2642], ["In", 0.25, 0.25, 0.2642], ["Ga", 0.0, 0.5, 0.2642], ["In", 0.25, 0.75, 0.2642], ["Ga", 0.5, 0.0, 0.2642], ["In", 0.75, 0.25, 0.2642], ["Ga", 0.5, 0.5, 0.2642], ["In", 0.75, 0.75, 0.2642], ["As", 0.1151, 0.375, 0.2202], ["As", 0.385, 0.125, 0.2202], ["As", 0.1151, 0.875, 0.2202], ["As", 0.385, 0.625, 0.2202], ["As", 0.6151, 0.375, 0.2202], ["As", 0.885, 0.125, 0.2202], ["As", 0.6151, 0.875, 0.2202], ["As", 0.885, 0.625, 0.2202], ["Ga", 0.0, 0.25, 0.1761], ["In", 0.25, 0.0, 0.1761], ["Ga", 0.0, 0.75, 0.1761], ["In", 0.25, 0.5, 0.1761], ["Ga", 0.5, 0.25, 0.1761], ["In", 0.75, 0.0, 0.1761], ["Ga", 0.5, 0.75, 0.1761], ["In", 0.75, 0.5, 0.1761], ["As", 0.1151, 0.125, 0.1321], ["As", 0.385, 0.375, 0.1321], ["As", 0.1151, 0.625, 0.1321], ["As", 0.385, 0.875, 0.1321], ["As", 0.6151, 0.125, 0.1321], ["As", 0.885, 0.375, 0.1321], ["As", 0.6151, 0.625, 0.1321], ["As", 0.885, 0.875, 0.1321], ["Ga", 0.0057, 0.9962, 0.0882], ["In", 0.2537, 0.2463, 0.0885], ["Ga", 0.9932, 0.5044, 0.091], ["In", 0.2433, 0.7568, 0.0862], ["Ga", 0.4981, 0.0015, 0.0867], ["In", 0.7487, 0.2529, 0.0852], ["Ga", 0.5032, 0.4998, 0.0871], ["In", 0.7516, 0.7495, 0.0874], ["As", 0.1062, 0.3755, 0.0492], ["As", 0.3797, 0.1244, 0.0405], ["As", 0.0951, 0.8658, 0.041], ["As", 0.3823, 0.6242, 0.0423], ["As", 0.6192, 0.3885, 0.0394], ["As", 0.8955, 0.1224, 0.0447], ["As", 0.6201, 0.8762, 0.0411], ["As", 0.88, 0.6152, 0.0447], ["Ga", 0.9846, 0.2753, 0.0026], ["In", 0.241, 0.9834, 0.0005], ["Ga", 0.0018, 0.6781, 0.989], ["In", 0.2177, 0.5124, 0.0062], ["Ga", 0.524, 0.2357, 0.0033], ["In", 0.7508, 0.0136, 0.9992], ["Ga", 0.4723, 0.7749, 0.0028], ["In", 0.7809, 0.4818, 0.9895], ["O", 0.323, 0.5437, 0.7057], ["Y", 0.9375, 0.0781, 0.6864], ["O", 0.9764, 0.4907, 0.4841], ["O", 0.1346, 0.4107, 0.619], ["Al", 0.8584, 0.2372, 0.7596], ["Al", 0.463, 0.9034, 0.9363], ["O", 0.25, 0.166, 0.9097], ["O", 0.5544, 0.8396, 0.8635], ["Al", 0.2142, 0.9227, 0.8081], ["Y", 0.4402, 0.9537, 0.5933], ["O", 0.1677, 0.3684, 0.5055], ["O", 0.9359, 0.8888, 0.8739], ["O", 0.1713, 0.9667, 0.9417], ["O", 0.6487, 0.1517, 0.9835], ["Y", 0.0136, 0.2497, 0.501], ["O", 0.6241, 0.3338, 0.7183], ["O", 0.7888, 0.0427, 0.8325], ["Y", 0.9427, 0.0503, 0.5871], ["O", 0.4322, 0.5215, 0.914], ["O", 0.6006, 0.1038, 0.4688], ["O", 0.9356, 0.5548, 0.9581], ["O", 0.4131, 0.9098, 0.4727], ["Y", 0.9799, 0.0281, 0.8334], ["Al", 0.8383, 0.6579, 0.925], ["Y", 0.006, 0.8269, 0.7294], ["O", 0.8668, 0.5659, 0.7987], ["Y", 0.73, 0.8759, 0.6623], ["O", 0.3183, 0.1655, 0.5035], ["Y", 0.2337, 0.3772, 0.8216], ["O", 0.8397, 0.9295, 0.7136], ["O", 0.2296, 0.4598, 0.947], ["Al", 0.1137, 0.1495, 0.7566], ["O", 0.4004, 0.7055, 0.7734], ["Y", 0.8008, 0.4646, 0.8454], ["Y", 0.2202, 0.6427, 0.75], ["O", 0.6302, 0.3847, 0.8437], ["Y", 0.5321, 0.4642, 0.6026], ["O", 0.1671, 0.7239, 0.6253], ["O", 0.7636, 0.7212, 0.626], ["O", 0.5446, 0.2334, 0.7906], ["O", 0.6272, 0.7772, 0.6994], ["O", 0.8775, 0.6101, 0.5548], ["O", 0.1491, 0.3471, 0.8789], ["Y", 0.6978, 0.2072, 0.8302], ["O", 0.897, 0.3658, 0.8884], ["Y", 0.2629, 0.4125, 0.569], ["O", 0.5782, 0.9782, 0.6446], ["O", 0.0345, 0.8868, 0.594], ["O", 0.1728, 0.9945, 0.8521], ["O", 0.8286, 0.0166, 0.9422], ["O", 0.5304, 0.0973, 0.566], ["O", 0.0464, 0.263, 0.9517], ["O", 0.8465, 0.32, 0.9811], ["Y", 0.7652, 0.9449, 0.7744], ["O", 0.8896, 0.3187, 0.7152], ["O", 0.0033, 0.1268, 0.8909], ["Al", 0.5924, 0.1405, 0.9341], ["O", 0.0883, 0.8694, 0.5107], ["O", 0.7297, 0.754, 0.9081], ["Y", 0.8581, 0.2213, 0.9243], ["Al", 0.9413, 0.8638, 0.5068], ["O", 0.0887, 0.489, 0.7024], ["O", 0.3525, 0.5171, 0.6118], ["O", 0.5867, 0.8595, 0.7815], ["O", 0.5906, 0.5246, 0.668], ["O", 0.1592, 0.7833, 0.8146], ["O", 0.52, 0.5733, 0.4851], ["Y", 0.2159, 0.5633, 0.6535], ["Al", 0.4784, 0.0047, 0.6842], ["O", 0.6656, 0.8221, 0.4982], ["O", 0.1682, 0.0099, 0.7676], ["Al", 0.219, 0.6714, 0.8427], ["O", 0.1554, 0.6625, 0.9787], ["O", 0.9018, 0.7336, 0.4857], ["O", 0.3688, 0.941, 0.8968], ["O", 0.3567, 0.008, 0.6526], ["Al", 0.7764, 0.2762, 0.5321], ["Al", 0.2407, 0.0216, 0.8987], ["O", 0.6199, 0.5716, 0.5593], ["O", 0.6871, 0.179, 0.8964], ["O", 0.5425, 0.8162, 0.5672], ["Y", 0.2338, 0.9734, 0.7], ["O", 0.8444, 0.9039, 0.5465], ["Y", 0.9345, 0.521, 0.7417], ["Al", 0.633, 0.5081, 0.5118], ["Y", 0.7318, 0.0084, 0.5075], ["Y", 0.4766, 0.4509, 0.7176], ["O", 0.766, 0.8057, 0.8243], ["O", 0.3436, 0.7222, 0.8669], ["O", 0.5816, 0.5795, 0.7453], ["O", 0.0625, 0.1262, 0.5444], ["O", 0.923, 0.7686, 0.9532], ["O", 0.5317, 0.1232, 0.7073], ["O", 0.4318, 0.3468, 0.5651], ["Al", 0.6251, 0.7745, 0.8226], ["O", 0.3651, 0.907, 0.8089], ["O", 0.4099, 0.3623, 0.4687], ["O", 0.7354, 0.1453, 0.7567], ["Y", 0.5773, 0.6347, 0.9028], ["Al", 0.8569, 0.6358, 0.654], ["Y", 0.4839, 0.2306, 0.5189], ["O", 0.1334, 0.5589, 0.5486], ["O", 0.2872, 0.9184, 0.5599], ["Y", 0.9903, 0.9289, 0.9321], ["Y", 0.2, 0.0272, 0.5154], ["O", 0.7918, 0.5875, 0.7006], ["O", 0.9021, 0.3401, 0.5482], ["O", 0.2174, 0.557, 0.8091], ["Al", 0.1123, 0.2228, 0.9064], ["O", 0.1515, 0.6199, 0.8856], ["O", 0.1476, 0.588, 0.4547], ["Y", 0.7407, 0.3966, 0.6729], ["O", 0.7451, 0.572, 0.4849], ["Al", 0.1241, 0.5113, 0.499], ["O", 0.6521, 0.3193, 0.6238], ["Al", 0.408, 0.8523, 0.856], ["Y", 0.4748, 0.7659, 0.5084], ["Y", 0.0384, 0.482, 0.9092], ["O", 0.4119, 0.9256, 0.7233], ["O", 0.8336, 0.3116, 0.8035], ["O", 0.5805, 0.6338, 0.8297], ["O", 0.8238, 0.2151, 0.4862], ["O", 0.8092, 0.0359, 0.6368], ["Y", 0.9387, 0.7269, 0.8252], ["O", 0.4807, 0.2378, 0.9476], ["Y", 0.0609, 0.3203, 0.6726], ["Al", 0.5024, 0.3555, 0.8193], ["O", 0.7187, 0.5558, 0.9368], ["Al", 0.8815, 0.5948, 0.5032], ["O", 0.9745, 0.192, 0.6371], ["O", 0.1642, 0.2651, 0.781], ["O", 0.098, 0.1174, 0.4626], ["Al", 0.0577, 0.8196, 0.6391], ["O", 0.48, 0.751, 0.9446], ["O", 0.9642, 0.1307, 0.7635], ["O", 0.3897, 0.3268, 0.8515], ["Al", 0.6443, 0.6349, 0.7023], ["O", 0.7664, 0.1425, 0.558], ["O", 0.0601, 0.9387, 0.6738], ["O", 0.5787, 0.9918, 0.929], ["O", 0.191, 0.8016, 0.7194], ["O", 0.1227, 0.1572, 0.7039], ["Al", 0.4449, 0.849, 0.7657], ["O", 0.6528, 0.357, 0.5201], ["O", 0.9028, 0.6078, 0.8793], ["O", 0.4407, 0.4571, 0.7863], ["Al", 0.601, 0.2034, 0.742], ["Y", 0.7217, 0.7362, 0.5625], ["O", 0.2935, 0.7164, 0.5079], ["O", 0.8859, 0.4952, 0.6382], ["Y", 0.2932, 0.6362, 0.928], ["Y", 0.1752, 0.7704, 0.5586], ["O", 0.3936, 0.9054, 0.9835], ["Y", 0.3556, 0.3463, 0.915], ["Y", 0.6578, 0.1359, 0.6127], ["O", 0.8896, 0.967, 0.472], ["O", 0.0261, 0.6682, 0.7585], ["Y", 0.9743, 0.4746, 0.5822], ["Al", 0.4969, 0.5982, 0.7878], ["O", 0.9621, 0.7333, 0.6677], ["Y", 0.7364, 0.923, 0.8868], ["O", 0.9441, 0.8909, 0.7877]]}, "definitions": "The barrier for holes is the channel's valence edge less the insulator's, and that for electrons is the insulator's conduction edge less the channel's. By our own rule, the glass's valence edge passes over one filled level for every 20 anions, which in oxides usually puts it 0.2 to 0.7 eV under the highest, and with nitrogen can put it further. Its conduction edge passes over up to as many empty levels that are spread over fewer than ten atoms.", "run_times": ["r²SCAN and HSE06 on the channel's crystal in our DFT code (8 atoms): 279 s on 16 vCPUs (AMD EPYC).", "melt, quench and vibrations of the glass with PET-MAD, 6 runs (105 atoms): 1,989 to 2,184 s each on 4 vCPUs (AMD EPYC).", "r²SCAN relaxation of the glass in our DFT code, 6 runs (105 atoms): 94 to 702 s each on 16 vCPUs (AMD EPYC, Intel Xeon).", "levels of the glass in our DFT code, once with HSE06 and twice with dielectric-dependent PBE0, 6 runs (105 atoms): 182 to 399 s each on 16 vCPUs (AMD EPYC, Intel Xeon).", "melt and quench of the insulator on the channel with PET-MAD, 10 runs (250 atoms): 580 to 1,477 s each on 16 vCPUs (AMD EPYC, Intel Xeon).", "r²SCAN relaxation of the stack in our DFT code, 10 runs (250 atoms): 244 to 751 s each on 16 vCPUs (AMD EPYC, Intel Xeon)."]}